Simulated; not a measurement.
{"formula": "Cs4V2O7", "space_group": "C2/m", "property": "band gap", "method": {"name": "HSE06, without phonons or spin–orbit coupling, but for the values that name the coupling", "program": "dft"}, "notes": ["Coordinates of k are in the reciprocal axes of the conventional cell."], "structure": {"cell": {"a": 11.072, "b": 6.737, "c": 7.838, "beta": 103.97}, "sites": [["Cs", "2a", 0, 0, 0], ["Cs", "2c", 0, 0, 0.5], ["Cs", "4i", 0.3266, 0, 0.2986], ["V", "4i", 0.3702, 0, 0.8056], ["O", "2b", 0, 0.5, 0], ["O", "4i", 0.232, 0, 0.8589], ["O", "8j", 0.1158, 0.2958, 0.3127]], "relaxed_in": "r²SCAN", "starting_structure": "a calculated one, made by putting other elements into a structure from the Materials Project or the Crystallography Open Database and relaxing it with the learned potential PET-OMat"}, "values": {"band_gap_eV": 5.14, "gap_type": "indirect, but nearly direct", "valence_top_at": "Γ", "conduction_bottom_at": "zone-boundary point k = (1, 0, 0)", "least_direct_gap_eV": 5.16, "least_direct_gap_at": "Γ", "band_gap_with_spin_orbit_eV": 5.14}, "ground_state": {"method": "r²SCAN", "program": "dft", "energy_above_hull_meV_per_atom": 0, "band_gap_eV": 3.95, "magnetic_order": "none"}, "notes_on_the_results": {"notes": ["Spin–orbit coupling doesn't change the gap in r²SCAN on this structure, and so is taken not to change HSE06's."], "on_the_method": {"known_error": "In our tests on 35 oxides of early transition metals to which it gave over 4 eV, HSE06's gap was always wider than the measured one, mostly an edge of absorption, by 1.0 eV on average."}}, "run_times": {"this_property": ["HSE06 single point with band energies (13 atoms, 18 k-points, bands at 4 k-points): 21 s on 16 vCPUs (Intel Xeon).", "r²SCAN+SOC single point with band energies (13 atoms, 36 k-points, with a search for the band edges over many further k-points): 11 s on 16 vCPUs (AMD EPYC).", "Together these used 8.5 vCPU-minutes.", "Of these, the runs added for a study of the band edges with spin–orbit coupling (methods run: r²SCAN+SOC) used 2.9 vCPU-minutes.", "A calculation may also rest on runs that weren't added for it."]}}